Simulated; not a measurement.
{"property": "hyperfine couplings of a paramagnetic defect, as ESR and ENDOR would see them", "host": "orthorhombic Si₂N₂O", "formula": "Si2N2O", "defect": "a vacancy of O next to a vacancy of Si", "symbol": "v_O–v_Si", "charge": -3, "spin_S": "1/2", "method": "Every coupling is calculated by DFT, and not measured, in the plane-wave PAW program VASP 6.6.1 (a patched build), with the tensors as in Szász, Hornos, Marsman and Gali (Phys. Rev. B 88, 075202). Each is under its method's name: the screened hybrid HSE06; DD-PBE0, an unscreened hybrid with a share of 1/ε∞ = 0.311 of exact exchange (with ε∞ from r²SCAN in our DFT code); the meta-GGA r²SCAN; or the GGA PBEsol. With less exact exchange a trapped carrier tends to spread further. The cell has 160 sites, on r²SCAN's lattice from our DFT code, with the Γ point alone, a cutoff of 400 eV and the PAW files N, O and Si_GW. The starting structure and the spin came from an earlier search over sites, shapes and spins, in r²SCAN and HSE06 in our DFT code. HSE06 relaxed it at that spin, aiming at forces under 0.05 eV/Å. Each method was then made self-consistent at that one structure and spin, from HSE06's orbitals. The contact term includes VASP's perturbative term for the core's polarisation at N and O, which VASP finds with a GGA's potential in every method. It leaves out the frozen core's polarisation at Si. The calculation is scalar-relativistic, with no spin–orbit coupling, and so has no g shift and no orbital term. It has no vibrations either. Nuclear spins, moments and abundances are from EasySpin's table, after Stone (IAEA INDC(NDS)-0658 and 0650).", "lab_check": "For nuclei other than transition-metal guests' own, the method passed its check against 73 measured couplings of 45 centres: HSE06's median error in a coupling's size was 7%, with 65 within 30%. DD-PBE0's was 7%, r²SCAN's 10% and PBEsol's 19%. HSE06's median error in 16 measured quadrupole couplings' sizes was 8%, and 58 of 71 centres had the point group of their source's model. Signs weren't checked, and many of the measured values were read from abstracts or from others' tables. Another 8 measured centres have no finished calculation.", "known_error": "In tests in HSE06 on a few centres, the largest coupling of the atom with the most spin changed by up to 7% in a cell twice as large (5 centres, in SiC, AlN, Si₃N₄ and HfO₂), by up to 3% with a higher cutoff and finer grids (9 centres), and by under 1% when relaxed further (10). In the first two of those tests, weaker couplings changed by up to 11% and 6%. All of those were at the Γ point. For five more centres in smaller cells of InGaZnO₄, In₂O₃ and ZnO, three of them at a mean-value point, the higher cutoff and finer grids changed none by over 4%. In narrower gaps the spin reaches further, and the errors are larger: for Se⁺ in Si, in PBEsol, 512 sites on a mesh changed the nearest Si's coupling by about 20%, and a weaker one by over a factor of two. Each PAW file was tested on a few small radicals or free ions, against all-electron X2C in PySCF in the same functional, with the coupling's operator by our own code. Each isotope below has VASP's error in a for the worst test with s-like spin, and for the worst with pure p or d spin, whose a comes from polarisation alone, where there was such a test. Those errors are percentages of the all-electron HSE06 value, and a positive one lies on the side away from zero. With p or d spin, much of r²SCAN's and PBEsol's difference from HSE06 in a is this error in the core's treatment, so b and the atoms' spins compare the functionals more fairly. The field gradients weren't tested in that way. Quadrupole couplings of B, Zn, Ga, Ge and In may be somewhat off. Searching 61 defects again, with three times the random moves, found a lower state at 7 of their 183 stable charges (4%).", "definitions": "Couplings are for H = S·A·I, with the state's whole spin S, and include the sign of the isotope's magnetic moment. The isotropic part a is the contact term. The axial part b is half of the dipolar principal value of largest size, so an axial tensor has a + 2b along its axis and a − b across it. At g = 2, 28.0 MHz splits a line by 1 mT. Vzz is the electric field gradient's principal value of largest size, and η is |Vxx − Vyy|/|Vzz|. In the methods other than HSE06, b and Vzz are from the principal values whose axes lie nearest to HSE06's. An atom's spin is the net spin, in electrons, of all the space that is nearer to it than to any other atom, so a vacancy's is shared among its neighbours. The parts by angular momentum are those within its PAW sphere, which misses much of a diffuse orbital and can take in some of a neighbour's. Places are in Å from the defect's middle. They and the axes are in the Cartesian frame of the primitive cell below. A small v is a vacancy.", "structure_in_HSE06": {"in_words": "A 2-fold site of O is empty. A 4-fold site of Si is empty. The two empty sites are 1.62 Å apart.", "atoms_as_element_x_y_z_spin": ["Si 2.28 -0.16 -0.12 0.68", "N -1.01 -1.82 0.63 0.01", "N -1.87 1.15 0.65 0.01", "N -0.95 -0.25 -2.03 0.01"]}, "spin_on_all_atoms_by_element": {"HSE06": {"N": 0.27, "O": 0.02, "Si": 0.71}, "DD-PBE0": {"N": 0.26, "O": 0.02, "Si": 0.72}, "r²SCAN": {"N": 0.27, "O": 0.02, "Si": 0.71}, "PBEsol": {"N": 0.28, "O": 0.03, "Si": 0.69}}, "isotopes": {"²⁹Si": {"I": "1/2", "γ/2π_MHz/T": -8.465, "natural_abundance_percent": 4.6832, "tests_on_radicals": {"with s-like spin": {"all_electron_a_in_HSE06_MHz": -416, "VASP's_error_percent": {"HSE06": 1, "r²SCAN": -5, "PBEsol": 2}}, "with pure p spin": {"all_electron_a_in_HSE06_MHz": -145, "VASP's_error_percent": {"HSE06": 3, "r²SCAN": -15, "PBEsol": 8}}, "VASP's_error_in_b_in_HSE06_percent": -1}}, "¹⁴N": {"I": "1", "γ/2π_MHz/T": 3.078, "Q_barn": 0.02044, "natural_abundance_percent": 99.632, "tests_on_radicals": {"with s-like spin": {"all_electron_a_in_HSE06_MHz": 127, "VASP's_error_percent": {"HSE06": 2, "r²SCAN": 13, "PBEsol": 5}}, "with pure p spin": {"all_electron_a_in_HSE06_MHz": 26.2, "VASP's_error_percent": {"HSE06": 6, "r²SCAN": 67, "PBEsol": 22}}, "VASP's_error_in_b_in_HSE06_percent": 3}}, "¹⁷O": {"I": "5/2", "γ/2π_MHz/T": -5.774, "Q_barn": -0.0256, "natural_abundance_percent": 0.038, "tests_on_radicals": {"with s-like spin": {"all_electron_a_in_HSE06_MHz": -275, "VASP's_error_percent": {"HSE06": 3, "r²SCAN": 15, "PBEsol": 6}}, "with pure p spin": {"all_electron_a_in_HSE06_MHz": -58.8, "VASP's_error_percent": {"HSE06": 5, "r²SCAN": 69, "PBEsol": 19}}, "VASP's_error_in_b_in_HSE06_percent": 2}}}, "about_the_shells": "No symmetry was imposed on the runs. The approximate point group has those of the crystal's operations that keep the nearby atoms within 0.07 Å (0.2 Å in a flexible network, if its bonds match), and the main spins and their couplings within 15%, in HSE06 or on a mesh if one was run. Spins and tensors are averaged over it, since the supercell and its k-point often have less symmetry than the defect. Where they split like nuclei by more than that, the group found is too low. A shell is the nuclei of one element that lie about as far from the defect's middle and whose principal values match within about 5% of the largest, by symmetry or by chance. Its values are their mean, and its place, neighbours and axis are those of one of them. Only the defect's own atoms, those with the most spin and the most strongly coupled are given, and none that lies nearly as close to the defect's image in the next cell. The values are for one frozen structure, whose spin can be gathered on fewer atoms than ESR finds. A real centre that hops or tunnels between like distortions shows their average, and one on another of the host's sites may differ.", "approximate_point_group": "C1", "shells": [{"nucleus": "²⁹Si", "count": 1, "role": "the one with the most spin in HSE06", "place_Å": "2.28 -0.16 -0.12", "neighbours": "3 N at 1.74 to 1.76 Å", "spin_on_each_atom": {"HSE06": 0.682, "DD-PBE0": 0.688, "r²SCAN": 0.677, "PBEsol": 0.651}, "spin_in_its_sphere_in_HSE06": {"s": 0.121, "p": 0.176, "d": 0.01}, "isotropic_a_MHz": {"HSE06": -1110, "DD-PBE0": -1121, "r²SCAN": -1125, "PBEsol": -1065}, "axial_b_MHz": {"HSE06": -62.2, "DD-PBE0": -63.1, "r²SCAN": -61.0, "PBEsol": -57.2}, "principal_values_in_HSE06_MHz": [-1235, -1049, -1047], "axis_of_b_in_HSE06": "0.96 -0.22 -0.15"}, {"nucleus": "¹⁴N", "count": 1, "place_Å": "3.30 1.07 0.62", "from_the_nearest_atom_with_the_most_spin_Å": 1.76, "neighbours": "3 Si at 1.72 to 1.76 Å", "spin_on_each_atom": {"HSE06": 0.089, "DD-PBE0": 0.089, "r²SCAN": 0.09, "PBEsol": 0.09}, "spin_in_its_sphere_in_HSE06": {"s": 0.011, "p": 0.055}, "isotropic_a_MHz": {"HSE06": 30.7, "DD-PBE0": 30.9, "r²SCAN": 33.3, "PBEsol": 30.0}, "core's_part_of_a_in_HSE06_MHz": -3.86, "axial_b_MHz": {"HSE06": 4.45, "DD-PBE0": 4.45, "r²SCAN": 4.61, "PBEsol": 4.3}, "principal_values_in_HSE06_MHz": [39.6, 26.4, 26.0], "axis_of_b_in_HSE06": "0.98 0.17 0.11", "quadrupole_coupling_eQVzz/h_MHz": {"HSE06": -2.09, "DD-PBE0": -2.11, "r²SCAN": -1.98, "PBEsol": -1.95}, "η_in_HSE06": 0.15}, {"nucleus": "¹⁴N", "count": 1, "place_Å": "2.72 -1.68 0.64", "from_the_nearest_atom_with_the_most_spin_Å": 1.75, "neighbours": "3 Si at 1.72 to 1.75 Å", "spin_on_each_atom": {"HSE06": 0.064, "DD-PBE0": 0.064, "r²SCAN": 0.064, "PBEsol": 0.066}, "spin_in_its_sphere_in_HSE06": {"s": 0.011, "p": 0.037}, "isotropic_a_MHz": {"HSE06": 32.2, "DD-PBE0": 32.3, "r²SCAN": 34.1, "PBEsol": 32.3}, "core's_part_of_a_in_HSE06_MHz": -2.29, "axial_b_MHz": {"HSE06": 3.06, "DD-PBE0": 3.06, "r²SCAN": 3.11, "PBEsol": 2.98}, "principal_values_in_HSE06_MHz": [38.3, 29.3, 29.0], "axis_of_b_in_HSE06": "0.76 -0.58 0.30", "quadrupole_coupling_eQVzz/h_MHz": {"HSE06": -2.3, "DD-PBE0": -2.32, "r²SCAN": -2.2, "PBEsol": -2.15}, "η_in_HSE06": 0.14}, {"nucleus": "¹⁴N", "count": 1, "place_Å": "2.73 -0.33 -1.80", "from_the_nearest_atom_with_the_most_spin_Å": 1.74, "neighbours": "3 Si at 1.72 to 1.74 Å", "spin_on_each_atom": {"HSE06": 0.064, "DD-PBE0": 0.064, "r²SCAN": 0.064, "PBEsol": 0.066}, "spin_in_its_sphere_in_HSE06": {"s": 0.008, "p": 0.039}, "isotropic_a_MHz": {"HSE06": 23.3, "DD-PBE0": 23.4, "r²SCAN": 25.0, "PBEsol": 22.7}, "core's_part_of_a_in_HSE06_MHz": -2.69, "axial_b_MHz": {"HSE06": 3.22, "DD-PBE0": 3.22, "r²SCAN": 3.27, "PBEsol": 3.13}, "principal_values_in_HSE06_MHz": [29.7, 20.2, 19.9], "axis_of_b_in_HSE06": "0.79 -0.34 -0.51", "quadrupole_coupling_eQVzz/h_MHz": {"HSE06": -2.26, "DD-PBE0": -2.28, "r²SCAN": -2.16, "PBEsol": -2.1}, "η_in_HSE06": 0.14}, {"nucleus": "¹⁷O", "count": 1, "place_Å": "5.23 -2.60 0.14", "from_the_nearest_atom_with_the_most_spin_Å": 3.83, "neighbours": "2 Si at 1.63 Å", "spin_on_each_atom": {"HSE06": 0.003, "DD-PBE0": 0.003, "r²SCAN": 0.003, "PBEsol": 0.004}, "spin_in_its_sphere_in_HSE06": {"s": 0.001, "p": 0.002}, "isotropic_a_MHz": {"HSE06": -4.98, "DD-PBE0": -4.78, "r²SCAN": -5.67, "PBEsol": -6.12}, "core's_part_of_a_in_HSE06_MHz": 0.18, "axial_b_MHz": {"HSE06": -0.42, "DD-PBE0": -0.41, "r²SCAN": -0.46, "PBEsol": -0.47}, "principal_values_in_HSE06_MHz": [-5.83, -4.6, -4.52], "axis_of_b_in_HSE06": "0.79 -0.44 -0.43", "quadrupole_coupling_eQVzz/h_MHz": {"HSE06": -5.44, "DD-PBE0": -5.47, "r²SCAN": -5.19, "PBEsol": -5.12}, "η_in_HSE06": 0.06}, {"nucleus": "¹⁷O", "count": 1, "place_Å": "5.26 2.91 0.10", "from_the_nearest_atom_with_the_most_spin_Å": 4.28, "neighbours": "2 Si at 1.63 Å", "spin_on_each_atom": {"HSE06": 0.005, "DD-PBE0": 0.005, "r²SCAN": 0.005, "PBEsol": 0.006}, "spin_in_its_sphere_in_HSE06": {"p": 0.003}, "isotropic_a_MHz": {"HSE06": -3.91, "DD-PBE0": -3.8, "r²SCAN": -4.54, "PBEsol": -4.62}, "core's_part_of_a_in_HSE06_MHz": 0.47, "axial_b_MHz": {"HSE06": -0.73, "DD-PBE0": -0.71, "r²SCAN": -0.79, "PBEsol": -0.82}, "principal_values_in_HSE06_MHz": [-5.36, -3.23, -3.13], "axis_of_b_in_HSE06": "0.51 0.81 -0.30", "quadrupole_coupling_eQVzz/h_MHz": {"HSE06": -5.51, "DD-PBE0": -5.55, "r²SCAN": -5.26, "PBEsol": -5.2}, "η_in_HSE06": 0.05}, {"nucleus": "¹⁷O", "count": 1, "place_Å": "5.23 0.62 -2.32", "from_the_nearest_atom_with_the_most_spin_Å": 3.75, "neighbours": "2 Si at 1.63 Å", "spin_on_each_atom": {"HSE06": 0.003, "DD-PBE0": 0.002, "r²SCAN": 0.003, "PBEsol": 0.003}, "spin_in_its_sphere_in_HSE06": {"p": 0.001}, "isotropic_a_MHz": {"HSE06": -4.45, "DD-PBE0": -4.22, "r²SCAN": -5.12, "PBEsol": -5.77}, "core's_part_of_a_in_HSE06_MHz": 0.12, "axial_b_MHz": {"HSE06": -0.34, "DD-PBE0": -0.33, "r²SCAN": -0.37, "PBEsol": -0.39}, "principal_values_in_HSE06_MHz": [-5.13, -4.16, -4.05], "axis_of_b_in_HSE06": "0.78 0.56 -0.27", "quadrupole_coupling_eQVzz/h_MHz": {"HSE06": -5.49, "DD-PBE0": -5.53, "r²SCAN": -5.25, "PBEsol": -5.18}, "η_in_HSE06": 0.07}, {"nucleus": "¹⁴N", "count": 1, "place_Å": "-1.01 -1.82 0.63", "from_the_nearest_atom_with_the_most_spin_Å": 3.77, "neighbours": "2 Si at 1.61 to 1.62 Å", "spin_on_each_atom": {"HSE06": 0.014, "DD-PBE0": 0.014, "r²SCAN": 0.015, "PBEsol": 0.017}, "spin_in_its_sphere_in_HSE06": {"s": 0.001, "p": 0.005}, "isotropic_a_MHz": {"HSE06": 3.92, "DD-PBE0": 3.85, "r²SCAN": 4.81, "PBEsol": 4.27}, "core's_part_of_a_in_HSE06_MHz": -0.29, "axial_b_MHz": {"HSE06": 0.47, "DD-PBE0": 0.46, "r²SCAN": 0.54, "PBEsol": 0.54}, "principal_values_in_HSE06_MHz": [4.86, 3.46, 3.44], "axis_of_b_in_HSE06": "0.75 0.60 -0.30", "quadrupole_coupling_eQVzz/h_MHz": {"HSE06": -1.13, "DD-PBE0": -1.14, "r²SCAN": -1.09, "PBEsol": -1.06}, "η_in_HSE06": 0.87}], "agreement_between_methods": {"about": "Each is against HSE06. The overlap is 1 − Σ|s − s′|/Σ(|s| + |s′|) over all atoms, and is 1 where their spins are the same. The counts and the mean are over the shells above that have a principal value of 5 MHz or more in HSE06, and the mean is of the changes' sizes, in the principal value whose axis lies nearest to that of HSE06's largest.", "DD-PBE0": {"overlap_of_the_atoms'_spins": 0.99, "shells_with_the_same_sign_of_a": "7 of 7", "same_strongest_shell": true, "mean_change_in_the_largest_principal_value_percent": 2}, "r²SCAN": {"overlap_of_the_atoms'_spins": 0.99, "shells_with_the_same_sign_of_a": "7 of 7", "same_strongest_shell": true, "mean_change_in_the_largest_principal_value_percent": 9}, "PBEsol": {"overlap_of_the_atoms'_spins": 0.97, "shells_with_the_same_sign_of_a": "7 of 7", "same_strongest_shell": true, "mean_change_in_the_largest_principal_value_percent": 11}}, "host_crystal": {"space_group": "Cmc2_1", "primitive_cell_Å": ["0.0000 0.0000 4.8559", "4.4423 2.7505 0.0000", "-4.4423 2.7505 0.0000"], "supercell_matrix": [[-2, 2, 1], [-2, -2, -1], [0, -2, 1]], "nearest_image_Å": 13.5}, "run_times": ["a rough start in PBEsol or PBEsol+U, an HSE06 relaxation, and the couplings in HSE06 and then in the three other methods, in VASP (158 atoms): 4,196 s on 16 vCPUs (AMD EPYC)."]}